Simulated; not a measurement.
{"formula": "Ba4As2Se", "space_group": "Fd-3m", "property": "phonon spectrum", "method": {"name": "harmonic phonons by finite displacements in r²SCAN+rVV10", "program": "The DFT code for the forces and phonopy 4.13 for the interpolation, with our own scripts for the force constants and sums", "known_error": "In our tests of r²SCAN on insulators without moments, the highest optical frequency at Γ, without any longitudinal shift, was typically 1.3% from the measured one (91 crystals) and the entropy at 298 K 1.2% (62), with nine in ten within about 6 and 4%, but one soft polar mode was 30% too low."}, "notes": ["The force constants are from frozen waves at 3 distinct wavevectors, on a superlattice that is at least 19 Å across.", "The LO–TO splitting is from Born charges and ε∞ found by perturbation theory with r²SCAN.", "The optical frequencies at Γ are without the shift of the longitudinal modes.", "The sums over the modes are given whether or not the crystal survives to each temperature, and leave out anharmonicity and thermal expansion.", "An instability between the calculated wavevectors could be missed, as could a weak one to a uniform strain.", "The Debye temperature is that of a Debye spectrum with the same mean frequency, and can lie far from the usual one, which rests on the sound waves.", "The dispersion's lines are in the reciprocal axes of the conventional cell, and run from Γ up to the wave that doubles the primitive cell. A point with * is interpolated, which is least sure for the lowest branches, and can make a real mode imaginary. At ζ = 0 the longitudinal modes have their shift for that direction.", "The remaining notes are on the crystal's structure and ground state.", "The gap in r²SCAN+rVV10 is typically 20 to 30% too narrow, by our tests."], "structure": {"origin_choice": 2, "cell": {"a": 13.628}, "sites": [["Ba", "32e", 0.2384, 0.2384, 0.2384], ["As", "16c", 0, 0, 0], ["Se", "8b", 0.375, 0.375, 0.375]], "relaxed_in": "r²SCAN+rVV10", "starting_structure": "a calculated one from the Alexandria database"}, "values": {"has_imaginary_modes": false, "highest_frequency_cm-1": 172, "optical_frequencies_at_gamma_cm-1": [33, 33, 33, 44, 44, 44, 61, 61, 61, 70, 70, 70, 74, 74, 81, 81, 106, 107, 107, 107, 117, 117, 117, 117, 117, 117, 120, 120, 121, 121, 121, 128, 132, 132, 132, 147, 147, 147, 158], "highest_longitudinal_frequency_at_gamma_cm-1": 172, "frequencies_at_zone_boundary_cm-1": {"L": [18, 18, 26, 31, 31, 48, 48, 55, 62, 64, 64, 66, 70, 70, 74, 75, 79, 79, 83, 83, 96, 96, 101, 104, 116, 118, 118, 120, 120, 120, 120, 126, 129, 129, 129, 129, 134, 141, 141, 152, 164, 165], "X": [22, 22, 31, 31, 55, 55, 56, 56, 61, 61, 62, 62, 71, 71, 74, 74, 79, 79, 80, 80, 88, 88, 100, 100, 116, 116, 118, 118, 121, 121, 123, 123, 130, 130, 139, 139, 141, 141, 146, 146, 158, 158]}, "dispersion_cm-1": {"(ζ, 0, 0)": {"ζ = 0": [0, 0, 0, 33, 33, 33, 44, 44, 46, 61, 61, 61, 70, 70, 70, 74, 74, 81, 81, 106, 107, 107, 107, 117, 117, 117, 117, 117, 119, 120, 120, 121, 121, 121, 128, 132, 132, 146, 147, 147, 158, 172], "ζ = 1/2*": [17, 17, 31, 31, 33, 44, 50, 51, 51, 56, 60, 60, 69, 74, 74, 74, 77, 78, 87, 96, 96, 96, 103, 106, 118, 118, 118, 119, 120, 120, 122, 122, 124, 128, 131, 134, 134, 146, 146, 149, 158, 166], "ζ = 1": [22, 22, 31, 31, 55, 55, 56, 56, 61, 61, 62, 62, 71, 71, 74, 74, 79, 79, 80, 80, 88, 88, 100, 100, 116, 116, 118, 118, 121, 121, 123, 123, 130, 130, 139, 139, 141, 141, 146, 146, 158, 158]}, "(ζ, ζ, 0)": {"ζ = 0": [0, 0, 0, 33, 33, 33, 44, 44, 46, 61, 61, 61, 70, 70, 70, 74, 74, 81, 81, 106, 107, 107, 107, 117, 117, 117, 117, 117, 119, 120, 120, 121, 121, 121, 128, 132, 132, 146, 147, 147, 158, 172], "ζ = 1/2*": [16, 26, 31, 34, 38, 49, 49, 50, 51, 54, 59, 71, 72, 74, 74, 78, 79, 79, 85, 86, 86, 98, 101, 107, 116, 117, 118, 118, 121, 121, 122, 123, 127, 129, 130, 133, 135, 141, 145, 154, 158, 165], "ζ = 1": [22, 22, 31, 31, 55, 55, 56, 56, 61, 61, 62, 62, 71, 71, 74, 74, 79, 79, 80, 80, 88, 88, 100, 100, 116, 116, 118, 118, 121, 121, 123, 123, 130, 130, 139, 139, 141, 141, 146, 146, 158, 158]}, "(ζ, ζ, ζ)": {"ζ = 0": [0, 0, 0, 33, 33, 33, 44, 44, 46, 61, 61, 61, 70, 70, 70, 74, 74, 81, 81, 106, 107, 107, 107, 117, 117, 117, 117, 117, 119, 120, 120, 121, 121, 121, 128, 132, 132, 146, 147, 147, 158, 172], "ζ = 1/4*": [11, 11, 29, 32, 35, 35, 49, 49, 56, 56, 56, 61, 71, 71, 72, 76, 76, 84, 84, 92, 101, 101, 103, 112, 117, 118, 118, 119, 119, 120, 120, 122, 122, 124, 131, 132, 132, 145, 145, 150, 159, 170], "ζ = 1/2": [18, 18, 26, 31, 31, 48, 48, 55, 62, 64, 64, 66, 70, 70, 74, 75, 79, 79, 83, 83, 96, 96, 101, 104, 116, 118, 118, 120, 120, 120, 120, 126, 129, 129, 129, 129, 134, 141, 141, 152, 164, 165]}}, "density_of_states": {"bin_width_cm-1": 10, "percent_of_modes": [0, 2, 3, 6, 5, 8, 5, 13, 7, 3, 5, 12, 12, 8, 5, 4, 2, 0]}, "mean_frequency_cm-1": 93, "mean_frequency_by_element_cm-1": {"Ba": 81, "As": 116, "Se": 95}, "debye_temperature_of_the_mean_frequency_K": 179, "widest_gap_cm-1": 0, "zero_point_energy_meV_per_atom": 17.4, "vibrational_free_energy_meV_per_atom": {"50 K": 15, "100 K": 7, "200 K": -26, "298 K": -70, "600 K": -250, "1000 K": -550}, "vibrational_entropy_J_per_K_mol_atoms": {"50 K": 10.1, "100 K": 22.6, "200 K": 38.4, "298 K": 48.1, "600 K": 65.3, "1000 K": 78.0}, "isochoric_heat_capacity_J_per_K_mol_atoms": {"50 K": 14.3, "100 K": 21.1, "200 K": 23.9, "298 K": 24.5, "600 K": 24.8, "1000 K": 24.9}, "isochoric_specific_heat_at_298_K_J_per_g_K": 0.22, "mean_on_site_force_constant_N_per_m": {"Ba": 63, "As": 67, "Se": 48}, "rms_displacement_along_one_axis_at_298_K_Å": {"Ba": 0.154, "As": 0.16, "Se": 0.164}, "rms_displacement_along_one_axis_at_0_K_Å": {"Ba": 0.045, "As": 0.051, "Se": 0.053}}, "ground_state": {"method": "r²SCAN+rVV10", "program": "dft", "energy_above_hull_meV_per_atom": 126, "magnetic_order": "none"}, "notes_on_the_results": {"notes": ["The zone's boundary is listed only where a wave doubles the cell. The softest mode there has 73% of its kinetic energy on Ba and 21% on As, and moves the atoms mostly across the wavevector.", "The spectrum has no gap wider than 6 cm⁻¹."]}, "run_times": {"this_property": ["r²SCAN+rVV10 single point (14 atoms, 4×4×4 k-mesh): 18 s on 4 vCPUs (AMD EPYC).", "r²SCAN+rVV10 single point, 14 runs: from 20 s (14 atoms, 4×4×4 k-mesh) to 48 s (28 atoms, 32 k-points) on 16 vCPUs, summing to 7.9 min.", "r²SCAN DFPT permittivity and Born charges with their ground state (14 atoms, 4×4×4 k-mesh, further k-points of its own for the field's response): 24 s on 16 vCPUs (AMD EPYC).", "phonopy, phonon spectrum and thermal properties from given force constants (14 atoms): 3 s on 4 vCPUs (Intel Xeon).", "phonopy, phonon density of states from given force constants (14 atoms): 1 s on 4 vCPUs (AMD EPYC).", "phonopy, phonon dispersion from given force constants (14 atoms): 1 s on 4 vCPUs (AMD EPYC).", "Together these used 2.2 vCPU-hours."]}}